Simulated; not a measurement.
{"material": "amorphous Ti₄₈Al₂₉Nb₂₃ oxide", "family": "optical oxide films and glasses", "design": {"base": "Ti", "second": "Al", "second_percent": 29, "third": "Nb", "third_percent": 23, "fourth": null, "fourth_percent": 0}, "nominal_atomic_percent": {"Al": 9.76, "Nb": 7.74, "O": 66.33, "Ti": 16.16}, "method": "One cell of this glass, which learned potentials quenched from the melt and DFT then relaxed. One cell's values scatter about the glass's. Springs kept the hot anions from pairing. So fast a quench leaves more disorder than a real glass has, and the composition may really crystallise or unmix. VASP then calculated the cells in r²SCAN+rVV10 at one k-point, without spin. A cell counts as relaxed if no force is over 0.15 eV/Å. A learned potential proposes how the ions follow a strain or a field, and directions in which it slides are pinned. That can leave one cell's modulus a fifth too high. The moduli are Voigt's averages, an upper bound. Neighbours are counted within 1.32 times the cation's usual distance to its three nearest anions, and their means are over the cations. The mean bond length averages each kind of bond's median. The formation energy is from the elements' crystals and molecules, whose runs had their own cutoff and k-meshes, with no correction. The electrons' responses are plain r²SCAN's. The spectrum is of independent electrons on a finer mesh, with the empty bands raised by HSE06's shift. Tauc's line is fitted where α is 30,000 to 200,000 per cm, and no gap is given where it ends well below the cells' lowest transitions. The index is at 633 nm, from ε∞ in a finite field, with that spectrum's dispersion.", "check_against_measurements": {"summary": "Against measurements on dense films and bulk glasses of oxides and oxynitrides, this method's mean error, and its root-mean-square error in a change, were: density 1% low and 5% (45 cases); Young's modulus 18% low and 21% (29 cases); index 1% high and 3% (34 cases); dielectric constant κ 3% low and 37% (76 cases); Tauc gap 13% low and 23% (31 cases, and 1 with no value). Over amorphous materials of all sorts, they were 1% high and 2% for 50 bond lengths, and 1% high and 13% for 53 coordination numbers. No formation energy or thermal conductivity was compared.", "properties": {"density": {"bar": "met", "least_change_taken_as_resolved": "12%"}, "Young's modulus": {"bar": "missed, with an error in a change of 21% (23% among films), against a bar of 11% and 64% for predicting no change", "least_change_taken_as_resolved": "26%"}, "refractive index": {"bar": "missed, with an error in a change of 4.1% among films, against a bar of 3.5% and 19% for predicting no change", "least_change_taken_as_resolved": "7%"}, "dielectric constant κ": {"bar": "missed, with an error in a change of 37% (45% among films), against a bar of 15% and 90% for predicting no change", "least_change_taken_as_resolved": "57%"}, "Tauc gap": {"bar": "missed, with an error in a change of 23%, against a bar of 9% and 39% for predicting no change", "least_change_taken_as_resolved": "26%"}, "mean bond length": {"bar": "missed, with an error in a change of 2.7% among films, against a bar of 2% and 22% for predicting no change", "least_change_taken_as_resolved": "4%"}, "mean coordination number": {"bar": "missed, with an error in a change of 13% (15% among films), against a bar of 10% and 69% for predicting no change", "least_change_taken_as_resolved": "17%"}}}, "atoms_in_the_cell": {"Al": 10, "Nb": 8, "O": 67, "Ti": 16}, "density_g_per_cm3": 3.979, "youngs_modulus_gpa": 126.094, "mean_coordination": 5.382, "mean_bond_length_angstrom": 1.922, "formation_energy_ev_per_atom": -3.146, "static_dielectric_constant": 18.967, "refractive_index": 2.158, "tauc_gap_ev": 4.276, "bulk_modulus_gpa": 102.304, "shear_modulus_gpa": 48.701, "electronic_dielectric_constant": 4.43, "hse06_gap_between_levels_at_gamma_ev": 4.185, "failures": [], "structure_from_the_learned_potential": {"cubic_cell_side_angstrom": 10.574, "positions_angstrom": {"Al": [[7.218, 0.783, 0.096], [4.071, 10.243, 4.161], [8.392, 4.476, 6.901], [6.184, 2.842, 8.335], [10.198, 3.054, 2.293], [6.081, 6.04, 8.343], [3.148, 4.813, 2.216], [4.892, 7.552, 2.934], [4.964, 2.614, 5.186], [9.212, 2.442, 9.149]], "Nb": [[8.402, 7.829, 3.28], [2.958, 9.281, 7.335], [2.328, 1.545, 2.058], [0.37, 5.512, 4.705], [1.783, 1.466, 5.757], [7.639, 1.082, 6.392], [10.42, 10.048, 8.178], [3.651, 5.947, 5.895]], "O": [[1.74, 5.857, 8.7], [1.322, 8.592, 8.226], [6.703, 9.974, 6.423], [4.947, 5.68, 9.779], [9.781, 6.676, 9.744], [8.613, 7.952, 5.151], [1.873, 5.078, 5.945], [5.951, 2.206, 6.652], [4.418, 10.147, 0.013], [10.314, 3.882, 3.855], [2.985, 7.683, 6.312], [0.658, 2.778, 6.44], [5.341, 9.231, 3.516], [8.0, 9.595, 3.053], [0.832, 6.81, 1.021], [6.784, 7.242, 9.697], [0.852, 7.362, 4.628], [6.987, 4.486, 8.11], [2.919, 3.144, 2.76], [7.749, 5.435, 0.548], [5.139, 7.85, 1.063], [6.24, 3.231, 4.043], [4.693, 5.726, 2.361], [9.957, 4.244, 1.044], [7.871, 1.891, 8.154], [7.707, 4.683, 2.988], [8.737, 10.38, 0.547], [0.13, 9.058, 2.465], [1.201, 10.546, 6.931], [5.114, 1.047, 4.294], [10.329, 1.056, 9.128], [3.368, 0.423, 8.257], [7.708, 1.196, 4.495], [7.334, 5.123, 5.47], [8.591, 7.732, 1.208], [3.11, 1.952, 0.415], [6.407, 0.862, 1.672], [1.757, 10.333, 0.72], [2.842, 4.726, 0.476], [6.793, 7.139, 7.13], [8.187, 2.383, 10.572], [4.839, 6.796, 4.65], [4.521, 4.412, 5.003], [1.412, 1.263, 3.995], [4.446, 3.211, 8.849], [0.406, 1.618, 1.636], [4.467, 5.633, 7.481], [1.9, 5.613, 3.196], [9.847, 6.447, 3.012], [9.874, 5.383, 6.252], [8.901, 8.697, 8.207], [3.315, 0.04, 2.613], [6.741, 7.0, 3.111], [9.673, 3.941, 8.338], [1.924, 3.402, 8.671], [5.899, 3.969, 1.017], [9.243, 0.062, 6.741], [10.441, 9.067, 10.11], [5.932, 1.492, 9.583], [2.69, 7.987, 10.395], [4.476, 8.588, 8.321], [3.157, 10.165, 5.607], [6.923, 9.693, 9.834], [8.546, 2.947, 5.968], [8.582, 2.431, 2.529], [3.344, 2.333, 5.867], [3.016, 8.059, 2.657]], "Ti": [[1.248, 7.47, 2.825], [3.181, 9.231, 1.03], [7.771, 8.496, 6.684], [5.898, 5.876, 0.724], [1.103, 7.284, 9.719], [6.155, 5.221, 4.164], [3.238, 4.657, 9.367], [9.642, 6.042, 0.883], [5.423, 8.633, 9.905], [4.092, 1.408, 9.564], [8.476, 8.519, 10.146], [6.563, 0.209, 3.263], [10.491, 10.238, 1.127], [8.074, 3.201, 4.163], [7.631, 3.72, 1.291], [0.824, 4.239, 7.614]]}}, "structure_relaxed_by_dft": {"cubic_cell_side_angstrom": 10.596, "positions_angstrom": {"Al": [[7.219, 0.789, 0.104], [4.076, 10.259, 4.16], [8.416, 4.472, 6.917], [6.195, 2.844, 8.346], [10.214, 3.082, 2.291], [6.096, 6.063, 8.336], [3.169, 4.834, 2.239], [4.906, 7.563, 2.936], [4.97, 2.601, 5.201], [9.23, 2.439, 9.169]], "Nb": [[8.425, 7.841, 3.292], [2.956, 9.286, 7.348], [2.344, 1.576, 2.062], [0.357, 5.529, 4.718], [1.795, 1.447, 5.786], [7.667, 1.084, 6.404], [10.446, 10.056, 8.224], [3.644, 5.949, 5.893]], "O": [[1.79, 5.878, 8.742], [1.323, 8.606, 8.271], [6.734, 9.985, 6.4], [4.948, 5.715, 9.774], [9.844, 6.643, 9.744], [8.663, 7.982, 5.16], [1.85, 5.09, 5.978], [5.968, 2.2, 6.665], [4.424, 10.155, 0.025], [10.38, 3.908, 3.846], [2.976, 7.685, 6.349], [0.668, 2.77, 6.472], [5.34, 9.248, 3.5], [8.017, 9.613, 3.05], [0.825, 6.816, 1.042], [6.802, 7.269, 9.689], [0.854, 7.387, 4.632], [7.001, 4.496, 8.121], [2.951, 3.164, 2.774], [7.745, 5.482, 0.567], [5.188, 7.829, 1.076], [6.233, 3.233, 4.046], [4.725, 5.724, 2.369], [9.933, 4.259, 1.04], [7.885, 1.904, 8.165], [7.697, 4.689, 2.992], [8.752, 10.407, 0.509], [0.151, 9.083, 2.436], [1.179, 10.522, 6.925], [5.118, 1.038, 4.302], [10.359, 1.056, 9.159], [3.339, 0.418, 8.289], [7.72, 1.205, 4.494], [7.339, 5.114, 5.488], [8.623, 7.756, 1.202], [3.142, 1.97, 0.423], [6.426, 0.867, 1.686], [1.755, 10.391, 0.686], [2.863, 4.757, 0.502], [6.822, 7.164, 7.132], [8.192, 2.388, 10.588], [4.805, 6.81, 4.643], [4.529, 4.405, 5.033], [1.44, 1.285, 4.021], [4.463, 3.222, 8.866], [0.427, 1.657, 1.651], [4.499, 5.664, 7.464], [1.939, 5.648, 3.231], [9.865, 6.458, 3.032], [9.881, 5.394, 6.264], [8.909, 8.724, 8.251], [3.293, 0.048, 2.625], [6.762, 7.02, 3.171], [9.693, 3.929, 8.339], [1.928, 3.413, 8.711], [5.918, 3.967, 0.973], [9.256, 0.068, 6.786], [10.462, 9.071, 10.139], [5.944, 1.487, 9.592], [2.701, 8.006, 10.452], [4.466, 8.607, 8.346], [3.184, 10.182, 5.627], [6.899, 9.716, 9.897], [8.568, 2.946, 5.965], [8.602, 2.459, 2.529], [3.356, 2.319, 5.891], [3.041, 8.073, 2.651]], "Ti": [[1.27, 7.49, 2.84], [3.165, 9.278, 1.034], [7.804, 8.518, 6.69], [5.895, 5.88, 0.705], [1.112, 7.291, 9.75], [6.161, 5.22, 4.178], [3.243, 4.659, 9.403], [9.661, 6.075, 0.867], [5.409, 8.629, 9.933], [4.1, 1.41, 9.58], [8.451, 8.575, 10.17], [6.581, 0.199, 3.276], [10.523, 10.265, 1.109], [8.061, 3.199, 4.165], [7.657, 3.751, 1.273], [0.832, 4.231, 7.622]]}}, "run_times": ["melt and quench on the learned potential PET-MAD-S 1.6 (with VASP's single points, to correct its pressure), 6 runs (101 to 104 atoms): 3,572 to 3,899 s each on 4 vCPUs (Intel Xeon).", "r²SCAN+rVV10 relaxation in VASP, 6 runs (101 to 104 atoms): 342 to 1,423 s each on 16 vCPUs (AMD EPYC, Intel Xeon).", "r²SCAN response to a field in VASP, 4 runs (101 to 104 atoms): 1,622 to 2,593 s each on 16 vCPUs (AMD EPYC, Intel Xeon).", "r²SCAN+rVV10 force constants in VASP, 4 runs (101 to 104 atoms): 751 to 1,447 s each on 16 vCPUs (AMD EPYC, Intel Xeon).", "r²SCAN+rVV10 elastic constants in VASP, 6 runs (101 to 104 atoms): 891 to 2,250 s each on 16 vCPUs (AMD EPYC, Intel Xeon).", "HSE06 levels in VASP, 4 runs (101 to 104 atoms): 195 to 304 s each on 16 vCPUs (AMD EPYC, Intel Xeon).", "r²SCAN optical spectrum in VASP, 4 runs (101 to 104 atoms): 723 to 847 s each on 16 vCPUs (AMD EPYC, Intel Xeon)."]}